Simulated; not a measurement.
{"formula": "KOH·4H2O", "space_group": "P2_1/c", "property": "surface energy and band edges", "of": {"face": "(1 1 -1)", "termination": "half a plane of O2H2, with 2 H at 0.20 Å beneath it as cut"}, "method": {"name": "r²SCAN+rVV10 on a slab, with HSE06 for the band edges that are marked so", "program": "dft", "known_error": "In our tests on ten faces, ionisation energies were on average 0.4 eV off in HSE06 and 0.8 in r²SCAN, and up to 1.1 and 1.7 too low (MgO), and seven faces' affinities 0.3 and 0.4 eV off on average, and up to 0.9 and 1.2; the surface energy is untested."}, "notes": ["The band edges are the crystal's own, and leave out the face's states in the gap.", "Layers, chains or molecules can stay where the learned potential left them, with forces under the limit, so the outer atoms' moves are unsure.", "The cut leaves half of one plane on each side, and a face that ends in a whole plane can have very different values.", "The slab is bare and stoichiometric. A learned potential (PET-OMat) chose its cut and starting positions, from which r²SCAN+rVV10 relaxed it, with its middle held. A reconstruction may have been missed.", "The remaining notes are on the crystal's structure and ground state.", "The gap in r²SCAN+rVV10 is typically 20 to 30% too narrow, by our tests."], "caution": "Some of these results are doubtful; see the notes after them.", "values": {"surface_energy_J_per_m2": 0.31, "ionisation_energy_eV": 6.33, "electron_affinity_eV": 0.96, "ionisation_energy_hse06_eV": 7.16, "electron_affinity_hse06_eV": 0.5, "gap_at_face_eV": 4.7, "filled_surface_states_above_valence_top_eV": 0.67, "tensile_surface_stress_averaged_over_directions_N_per_m": 0.5, "outer_atoms_move_out_from_slab_middle_A": {"H": -0.45, "O": -0.12}}, "structure": {"cell": {"a": 6.83, "b": 10.943, "c": 7.088, "beta": 98.21}, "sites": [["K", "4e", 0.0836, 0.1566, 0.1485], ["O", "4e", 0.0506, 0.0775, 0.7773], ["O", "4e", 0.1575, 0.6633, 0.0562], ["O", "4e", 0.3415, 0.1836, 0.4778], ["O", "4e", 0.3735, 0.6353, 0.5143], ["O", "4e", 0.4301, -0.0008, 0.717], ["H", "4e", 0.0298, 0.6027, 0.8426], ["H", "4e", 0.1789, 0.0552, 0.7431], ["H", "4e", 0.2393, 0.7364, 0.0458], ["H", "4e", 0.2535, 0.5998, 0.1094], ["H", "4e", 0.3849, 0.12, 0.5757], ["H", "4e", 0.4471, 0.2451, 0.4866], ["H", "4e", 0.3928, 0.5871, 0.3983], ["H", "4e", 0.4388, 0.585, 0.6239], ["H", "4e", 0.4767, 0.0483, 0.344]], "relaxed_in": "r²SCAN+rVV10", "starting_structure": "a measured one from the Crystallography Open Database", "slab": {"atoms": 300, "thickness_A": 23.7, "surface_cell": {"a": 9.11, "b": 12.9, "gamma": 109.8}}}, "ground_state": {"method": "r²SCAN+rVV10", "program": "dft", "energy_above_hull_meV_per_atom": 0, "magnetic_order": "none"}, "notes_on_the_results": {"notes": ["Relaxing forms new O–H bonds of 0.96 Å in place of severed ones.", "It moves H atoms by up to 2.0 Å, so the values are of a face that has rearranged, and may no longer end as it was cut.", "The cut breaks 3.6 K–O (2.84 to 2.87 Å) and 3.6 O–H (0.99 to 1.00 Å) bonds per nm², besides 3.6 K–O (3.07 to 3.18 Å) contacts and 9.0 H···O (1.64 to 1.86 Å) hydrogen bonds, for the two new faces together.", "Another cut of this face gives 0.29 J/m².", "The remaining notes are on the crystal's structure and ground state.", "Its volume ends 6% smaller than in the measured structure from which it began. The calculation leaves out thermal and zero-point expansion."]}, "run_times": {"this_property": ["The learned potential PET-OMat, first guess at the structure, which DFT may not use (60 atoms): 19 s on 4 vCPUs (AMD EPYC).", "The learned potential PET-OMat, screening and relaxations of candidate slabs, 4 runs: from 4.6 min (at most 128 atoms, 1 face) to 23 min (at most 200 atoms, 7 faces) on 16 vCPUs, summing to 47 min.", "r²SCAN+rVV10 relaxation in a fixed cell, 9 runs (cell with vacuum): from 31 s (120 atoms, 6 k-points, 8 steps) to 2.4 min (300 atoms, 4 k-points, 8 steps) on 16 vCPUs (AMD EPYC), summing to 11 min.", "r²SCAN+rVV10 single point, 16 runs: from 6 s (60 atoms, 3×3×3 k-mesh) to 1.9 min (300 atoms, 6 k-points, cell with vacuum) on 16 vCPUs (AMD EPYC), summing to 8.1 min.", "r²SCAN+rVV10 single point with band energies, 6 runs: from 7 s (60 atoms, 12 k-points, bands at 1 k-point) to 3.0 min (300 atoms, 6 k-points, bands at 14 k-points, cell with vacuum) on 16 vCPUs (AMD EPYC), summing to 7.7 min.", "HSE06 single point with band energies (60 atoms, 12 k-points, bands at 1 k-point): 24 s on 16 vCPUs (AMD EPYC).", "HSE06 single point, 4 runs (cell with vacuum): from 16 s (60 atoms, 4 k-points) to 1.7 min (180 atoms, 2 k-points) on 16 vCPUs (AMD EPYC), summing to 4.8 min.", "Together these used 21 vCPU-hours.", "These runs were for 5 cuts of its faces together."]}}